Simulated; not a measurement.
{"material": "amorphous SiO₂/largely crystalline HfO₂ with an oxide layer of 50% Dy and 50% La, at 3.6×10¹⁴ cations/cm²", "family": "thinner and thicker dipole layers between amorphous silica and largely crystalline hafnia", "design": {"dopant": "La", "codopant": "Dy", "share": 50, "cations": 4}, "added_cations_1e14_per_cm2": {"Dy": 1.81, "La": 1.81}, "method": "Learned potentials made this structure. NEP89 quenched the two films, and PET-MAD relaxed them, and then, with every mass set to 25 u, melted the middle of the stack at 5000 K, held it at 3200 K for 4.5 ps, cooled it to 1400 K in 9 ps and then to 100 K, and relaxed it. r²SCAN in our DFT code at 500 eV (PAW, Γ point, dipole correction) then relaxed it for up to 12 steps, towards 0.12 eV/Å. Atoms tagged 0 stayed where the potentials put them, and those tagged 2 moved as one body. The undoped stacks' and crystalline oxides' values were calculated beforehand in our DFT code, with the same PAW files. A threshold shift is the vacuum step of a blank, which is the same stack with a layer of HfO₂, less this stack's. The learned potential is poor for open 4f shells, so it melted Y in place of Dy, and only the DFT relaxation tells the two apart. There Dy is trivalent, with its 4f electrons held in the core, so their levels are left out of the gap. The blank's layer has as many cations as this one. What HSE06 adds to the blank is taken from a blank with eight. No cell was tested for whether bonds still join the silica to the hafnia.", "check_against_measurements": "At this dose the method failed its check. With La, Al and Y, mean shifts from the blank were 0.165 V off, where predicting no shift gives 0.166, though the three came out in the measured order. From the stack with no layer, which wasn't the check's zero, they were 0.05 V off. The measured values were interpolated or scaled from other doses, and the other elements and quantities are unchecked at this one. Measured with Dy alone, in other stacks: about −0.25 V from a 1 nm cap, of which an unknown share reached the interface (Van Elshocht et al., Journal of Vacuum Science and Technology B 27, 209, 2009). Measured with La alone, in other stacks: −55 mV for each 10¹⁴/cm² (Suarez-Segovia et al., IEEE Electron Device Letters), and −0.35 V from a cap of unknown dose (Sato et al., VLSI Symposium 2008).", "limits": "There is no silicon channel, gate metal or fixed charge, and the layer was put at the interface by hand. The potentials have no explicit long-range electrostatics. PET-MAD's energies favour large dipoles more than r²SCAN's do, so it probably exaggerates differences between layers. The slab's free faces can set its gap. The melt's height is fixed by an assumed volume for each oxide, which the added thickness mostly repeats.", "note": "This is one small glass. Its step scatters from glass to glass by 0.6 to 1.2 V, depending on the layer, so only the mean of many is a prediction. A state's shares are as our DFT code divides it among the atoms, and another division would give other shares.", "caution": "Some of these results are doubtful; see the notes after them.", "zero_of_the_shifts": "The blank only adds HfO₂ to HfO₂, which should shift nothing, yet its vacuum step lies 0.21 ± 0.05 V from that of the stack with no layer, for an unknown cause. So the zero of these shifts is unsure by about that much, and those from the blank were mostly more negative than the measured ones.", "threshold_shift_of_all_cells_V": {"mean": -0.312, "standard_error": 0.072, "cells": 128, "mean_from_the_stack_with_no_layer": -0.099}, "r2SCAN": {"vacuum_step_hafnia_less_silica_eV": -2.379, "slab_gap_eV": 3.31, "highest_filled_state_shares": {"Si": 0.03, "O": 0.95, "Hf": 0.01, "La": 0.0, "Dy": 0.01}, "lowest_empty_state_shares": {"Si": 0.0, "O": 0.4, "Hf": 0.6, "La": 0.0, "Dy": 0.0}, "threshold_shift_V": 0.793, "largest_force_left_eV_per_angstrom": 0.485, "dopants": {"Dy": {"effective_coordination_number": 3.94, "oxygen_bond_angstrom": 2.152, "share_of_its_oxygens_on_Si": 0.67, "share_of_its_oxygens_on_Hf": 0.44}, "La": {"effective_coordination_number": 4.63, "oxygen_bond_angstrom": 2.368, "share_of_its_oxygens_on_Si": 0.3, "share_of_its_oxygens_on_Hf": 0.8}}, "Si_O_Si_bridges": 39, "oxygens_on_one_Si": 17, "O_O_bonds": 0}, "structure_from_the_learned_potentials": {"cell_angstrom": [10.5, 10.5, 28.0], "elements": "Si Si Si Si O Si O O O O O O O O Si O Si O O O O Si Si O Si O Si Si O Si O Si O O Si O O Si Si O Si O O O Si O Si O O O O O O O O Si O O O Si O O O O O O Si O O O Si O O O O Hf Hf Hf O O Hf O Hf O Hf O O Hf O O Hf Hf O O Hf Hf O O Hf Hf O O O O Hf O O Hf O Hf O O Hf O O O O O O O Hf O O O O Hf Hf O O O O O Hf Hf O O O O O O O O Hf Hf O O O La O O La Dy O Dy", "tags": "1011010101001010100110011001000000101001000111001101111100101101010111101222222221111221111221211111112211122121212122121112112122111222121222221111111111", "positions_angstrom": [[6.825, 8.172, 12.856], [0.029, 0.477, 6.222], [5.852, 2.231, 11.818], [1.336, 1.064, 9.836], [0.359, 4.674, 5.583], [9.912, 3.339, 10.765], [9.82, 3.483, 7.605], [6.728, 3.352, 12.528], [0.684, 6.24, 7.792], [7.654, 6.806, 12.815], [0.181, 1.954, 5.57], [3.672, 9.9, 7.874], [10.443, 7.461, 10.022], [10.15, 7.222, 5.594], [4.509, 3.927, 9.491], [7.643, 7.976, 5.672], [10.294, 6.173, 9.161], [6.54, 6.491, 7.47], [8.519, 3.264, 5.302], [5.761, 10.339, 9.435], [0.475, 8.009, 18.371], [5.299, 6.483, 8.482], [2.772, 0.63, 7.273], [0.411, 6.067, 14.781], [6.989, 10.209, 10.487], [7.267, 3.893, 7.524], [9.726, 9.904, 8.743], [1.56, 7.13, 15.273], [4.418, 3.445, 7.973], [9.18, 8.419, 6.098], [9.658, 9.838, 5.422], [4.358, 3.107, 6.403], [4.987, 6.878, 5.391], [2.139, 1.494, 8.501], [2.017, 4.918, 10.962], [1.559, 10.446, 6.43], [4.428, 8.809, 15.552], [0.732, 6.16, 6.162], [6.57, 6.749, 5.881], [5.16, 7.932, 9.106], [3.713, 6.039, 6.054], [9.44, 8.628, 7.717], [3.912, 6.239, 7.658], [5.149, 2.814, 10.446], [4.44, 9.382, 9.245], [2.662, 7.46, 14.124], [8.556, 4.02, 8.479], [9.779, 0.637, 7.666], [4.584, 1.865, 12.801], [8.824, 7.478, 15.411], [2.232, 6.563, 5.661], [0.198, 2.162, 10.032], [5.397, 5.299, 9.59], [6.867, 1.014, 11.44], [8.506, 3.378, 9.948], [9.421, 5.985, 15.447], [7.074, 5.351, 5.231], [8.817, 5.601, 8.802], [9.787, 3.206, 12.317], [9.993, 3.36, 5.994], [2.078, 3.961, 12.251], [3.374, 9.322, 10.408], [3.708, 4.437, 5.706], [0.628, 10.069, 9.584], [3.584, 1.677, 6.314], [0.362, 4.784, 10.285], [7.146, 3.866, 5.9], [2.955, 4.196, 9.868], [5.28, 7.679, 13.322], [8.453, 10.114, 9.74], [4.248, 7.523, 14.577], [5.812, 2.971, 5.669], [0.852, 0.303, 19.15], [0.768, 6.767, 22.716], [7.771, 6.766, 22.709], [4.271, 0.148, 21.238], [6.02, 2.812, 22.339], [7.77, 0.15, 21.24], [6.02, 4.283, 20.946], [9.523, 6.811, 20.753], [9.52, 2.812, 22.346], [4.287, 0.784, 18.987], [4.217, 9.976, 17.185], [8.073, 8.009, 18.343], [0.998, 9.67, 17.398], [6.022, 6.81, 20.753], [9.521, 4.283, 20.955], [4.586, 4.787, 16.906], [5.879, 3.667, 18.261], [6.341, 6.087, 17.028], [9.57, 9.113, 14.163], [7.771, 5.398, 21.236], [7.766, 3.96, 22.766], [4.242, 6.025, 18.749], [0.771, 5.4, 21.242], [7.537, 4.36, 17.123], [5.855, 0.709, 16.856], [7.796, 5.488, 19.123], [2.352, 1.992, 18.514], [2.624, 2.142, 12.724], [9.32, 0.472, 14.65], [5.614, 8.804, 18.026], [2.517, 1.563, 20.756], [2.519, 9.536, 20.955], [9.564, 1.434, 18.617], [0.815, 5.622, 19.172], [0.12, 8.997, 12.637], [0.768, 0.15, 21.242], [6.022, 1.56, 20.756], [6.269, 7.098, 18.69], [2.517, 6.814, 20.758], [0.537, 2.711, 18.27], [4.27, 5.398, 21.237], [9.41, 5.512, 17.038], [4.272, 6.765, 22.712], [4.501, 6.014, 15.166], [9.52, 9.534, 20.95], [4.271, 3.957, 22.764], [3.274, 3.431, 17.547], [6.021, 9.532, 20.949], [6.142, 1.712, 18.575], [7.698, 0.481, 19.135], [8.161, 2.532, 17.626], [0.77, 1.517, 22.717], [0.809, 8.586, 15.578], [9.539, 6.665, 18.697], [2.52, 2.812, 22.342], [1.443, 1.931, 14.209], [7.769, 9.208, 22.766], [0.767, 9.21, 22.767], [8.585, 4.644, 14.977], [6.051, 3.907, 15.792], [2.321, 6.873, 18.58], [2.519, 8.062, 22.343], [4.271, 9.207, 22.766], [0.771, 3.96, 22.769], [2.235, 6.464, 16.603], [7.771, 1.517, 22.715], [2.83, 8.766, 18.08], [4.27, 1.515, 22.711], [2.52, 4.284, 20.953], [9.52, 1.563, 20.759], [6.021, 8.06, 22.339], [9.519, 8.061, 22.339], [2.44, 0.617, 16.996], [2.07, 0.975, 11.254], [9.656, 10.471, 17.231], [7.536, 9.548, 16.593], [2.31, 6.425, 11.209], [6.77, 8.901, 11.416], [6.444, 5.12, 13.726], [9.914, 2.468, 14.276], [7.477, 9.181, 13.957], [1.558, 8.42, 11.135]]}, "structure_after_r2SCAN": {"cell_angstrom": [10.5, 10.5, 28.0], "elements": "Si Si Si Si O Si O O O O O O O O Si O Si O O O O Si Si O Si O Si Si O Si O Si O O Si O O Si Si O Si O O O Si O Si O O O O O O O O Si O O O Si O O O O O O Si O O O Si O O O O Hf Hf Hf O O Hf O Hf O Hf O O Hf O O Hf Hf O O Hf Hf O O Hf Hf O O O O Hf O O Hf O Hf O O Hf O O O O O O O Hf O O O O Hf Hf O O O O O Hf Hf O O O O O O O O Hf Hf O O O La O O La Dy O Dy", "tags": "1011010101001010100110011001000000101001000111001101111100101101010111101222222221111221111221211111112211122121212122121112112122111222121222221111111111", "positions_angstrom": [[7.421, 8.271, 12.607], [0.029, 0.477, 6.222], [5.875, 2.377, 11.798], [1.35, 1.075, 9.848], [0.359, 4.674, 5.583], [9.909, 3.372, 10.829], [9.82, 3.483, 7.605], [6.617, 3.621, 12.465], [0.684, 6.24, 7.792], [8.136, 6.848, 12.418], [0.181, 1.954, 5.57], [3.672, 9.9, 7.874], [10.471, 7.478, 10.009], [10.15, 7.222, 5.594], [4.429, 3.989, 9.476], [7.643, 7.976, 5.672], [10.287, 6.183, 9.159], [6.54, 6.491, 7.47], [8.519, 3.264, 5.302], [5.784, 10.42, 9.358], [1.515, 8.5, 18.741], [5.299, 6.483, 8.482], [2.772, 0.63, 7.273], [1.364, 6.444, 14.988], [7.008, 10.356, 10.415], [7.267, 3.893, 7.524], [9.726, 9.904, 8.743], [2.431, 7.544, 15.565], [4.418, 3.445, 7.973], [9.18, 8.419, 6.098], [9.658, 9.838, 5.422], [4.358, 3.107, 6.403], [4.987, 6.878, 5.391], [2.139, 1.494, 8.501], [1.987, 4.926, 10.993], [1.559, 10.446, 6.43], [5.442, 9.112, 15.818], [0.732, 6.16, 6.162], [6.57, 6.749, 5.881], [5.223, 7.957, 9.058], [3.713, 6.039, 6.054], [9.44, 8.628, 7.717], [3.912, 6.239, 7.658], [4.906, 2.887, 10.554], [4.506, 9.401, 9.208], [3.568, 7.856, 14.464], [8.556, 4.02, 8.479], [9.779, 0.637, 7.666], [4.786, 1.795, 12.847], [9.579, 7.712, 15.3], [2.232, 6.563, 5.661], [0.232, 2.167, 10.178], [5.404, 5.296, 9.58], [6.909, 1.224, 11.29], [8.534, 3.382, 9.96], [10.352, 6.313, 15.547], [7.074, 5.351, 5.231], [8.817, 5.601, 8.802], [9.718, 3.293, 12.402], [9.993, 3.36, 5.994], [2.106, 3.81, 12.142], [3.499, 9.284, 10.414], [3.708, 4.437, 5.706], [0.63, 10.086, 9.589], [3.584, 1.677, 6.314], [0.341, 4.801, 10.32], [7.146, 3.866, 5.9], [2.901, 4.419, 9.772], [6.091, 7.835, 13.543], [8.483, 10.214, 9.722], [5.154, 7.827, 14.858], [5.812, 2.971, 5.669], [1.924, 0.778, 19.415], [1.832, 7.273, 22.976], [8.836, 7.272, 22.969], [5.335, 0.654, 21.499], [7.084, 3.318, 22.599], [8.835, 0.655, 21.5], [7.085, 4.789, 21.206], [10.587, 7.317, 21.014], [10.584, 3.318, 22.606], [5.338, 1.202, 19.283], [5.282, 10.348, 17.391], [9.14, 8.432, 18.571], [2.041, 10.083, 17.636], [7.086, 7.316, 21.013], [10.586, 4.789, 21.215], [5.636, 5.17, 17.168], [6.986, 4.11, 18.517], [7.351, 6.474, 17.29], [10.134, 9.372, 14.194], [8.835, 5.903, 21.496], [8.831, 4.466, 23.026], [5.28, 6.44, 19.034], [1.835, 5.905, 21.502], [8.57, 4.777, 17.283], [6.872, 1.169, 17.147], [8.874, 5.955, 19.389], [3.438, 2.365, 18.786], [2.848, 2.064, 12.635], [9.699, 0.656, 14.997], [6.663, 9.245, 18.316], [3.582, 2.069, 21.016], [3.584, 10.042, 21.215], [10.692, 2.013, 18.888], [1.856, 6.072, 19.434], [0.9, 9.271, 12.826], [1.833, 0.656, 21.502], [7.087, 2.066, 21.016], [7.328, 7.52, 18.922], [3.581, 7.32, 21.018], [1.674, 3.234, 18.603], [5.335, 5.904, 21.498], [10.351, 6.045, 17.182], [5.336, 7.27, 22.972], [5.405, 6.326, 15.471], [10.584, 10.04, 21.21], [5.336, 4.463, 23.024], [4.392, 3.779, 17.835], [7.086, 10.038, 21.209], [7.151, 2.174, 18.858], [8.765, 0.97, 19.354], [9.267, 2.99, 17.816], [1.834, 2.023, 22.977], [1.628, 8.945, 15.923], [10.611, 7.081, 18.928], [3.585, 3.317, 22.602], [1.722, 1.928, 14.184], [8.833, 9.714, 23.027], [1.832, 9.715, 23.027], [9.562, 4.917, 15.155], [7.068, 4.276, 16.006], [3.37, 7.32, 18.833], [3.584, 8.568, 22.603], [5.335, 9.712, 23.026], [1.835, 4.466, 23.029], [3.104, 6.898, 16.912], [8.835, 2.023, 22.976], [3.88, 9.198, 18.321], [5.334, 2.021, 22.971], [3.585, 4.79, 21.213], [10.584, 2.069, 21.02], [7.085, 8.566, 22.599], [10.584, 8.567, 22.6], [3.507, 1.012, 17.234], [2.206, 0.943, 11.183], [10.816, 11.096, 17.467], [8.702, 10.202, 17.092], [2.209, 6.389, 11.468], [6.821, 9.02, 11.311], [7.194, 5.277, 13.723], [10.296, 2.639, 14.363], [8.346, 9.338, 13.402], [1.676, 8.418, 11.052]]}, "notes_on_the_results": {"known_limit": "Where our DFT code holds a lanthanide's 4f shell in the core, it uses pslibrary's PAW files with an added f projector. That projector was set by agreement with VASP, so a repeat in VASP isn't wholly independent. "}, "run_times": ["melt and quench of 2 cells with the learned potential PET-MAD, 64 runs (154 atoms): 1,974 to 5,751 s each on 4 vCPUs (AMD EPYC, Intel Xeon).", "r²SCAN relaxation in our DFT code, 128 runs (154 atoms): 101 to 719 s each on 16 vCPUs (AMD EPYC, Intel Xeon).", "HSE06 single point in our DFT code, 4 runs (154 atoms): 476 to 935 s each on 16 vCPUs (AMD EPYC, Intel Xeon)."]}